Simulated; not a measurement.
{"formula": "SrMnBr4", "space_group": "Cccm", "property": "relaxed structure and formation energy", "method": {"name": "r²SCAN+U+rVV10 (U = 1.7 eV on Mn)", "program": "dft", "known_error": "On oxides and halides with a U in our tests, it missed measured formation enthalpies by 0.03 eV per atom and volumes by 2% on average. Its competing phases and elements may have used any of our builds. Put on one zero, their energies agreed within 0.13 meV per atom in nine of ten, but about one magnetic run in fifty ended in another state."}, "notes": ["A learned potential took the relaxation's first steps, and DFT finished it. No distortion of lower symmetry was looked for, except any that an order of spins or orbitals brings, so the crystal may be unstable against one.", "The hull is built from a list of measured and predicted phases of these elements, in the same method. Most of those were relaxed by a learned potential and then loosely by DFT, which in a few left the potential's cell as it was.", "The energies of the metals with a U, and of O₂, F₂ and Cl₂, each have a shift that is fitted to measured formation enthalpies.", "A label such as Br1 counts that element's sites, in the structure's order.", "Our list of phases has no other structure of this formula, so none was compared.", "Its gap is called direct or indirect in the zone of the magnetic cell, which is twice as large as the crystal's primitive cell and folds its bands.", "In our tests on five chlorides and bromides, the gap in r²SCAN with a U was up to 1.5 eV too narrow.", "r²SCAN+U+rVV10 can choose the wrong magnetic order, or give one to a crystal that really has none."], "caution": "Some of these results are doubtful; see the notes after them.", "values": {"formation_energy_eV_per_atom": -1.772, "energy_above_hull_meV_per_atom": 71, "band_gap_eV": 3.96, "gap_is_direct": true, "least_direct_gap_eV": 3.96, "density_g_per_cm3": 3.69, "volume_Å3_per_atom": 34.68, "magnetic_order": "antiferromagnetic", "kind_of_order_is_decided_in_this_method": false, "net_moment_μB_per_formula_unit": 0.0, "dimensions_of_bonding": 3, "is_polar": false, "nearest_neighbours_Å": {"Mn–Br": 2.7, "Sr–Br": 3.0}, "neighbours": {"Sr": "6 Br (4 at 3.00 and 2 at 3.03 Å) [SrBr₆ octahedron, angles 81 to 99°]", "Mn": "6 Br (2 at 2.70 and 4 at 2.74 Å) [MnBr₆ octahedron, angles 87 to 93°]", "Br1": "1 Mn at 2.70 Å and 2 Sr at 3.00 Å", "Br2": "2 Mn at 2.74 Å (93° apart) and 1 Sr at 3.03 Å"}, "shortest_distances_of_other_pairs_Å": {"Mn–Mn": 3.98}, "lowest_mixture_of_other_formulas": [{"formula": "Sr2MnBr6", "space_group": "P2_1/c", "share_of_atoms": 0.75, "formation_energy_eV_per_atom": -2.037, "structure_is_from": "Alexandria"}, {"formula": "MnBr2", "space_group": "P-3m1", "share_of_atoms": 0.25, "formation_energy_eV_per_atom": -1.259, "structure_is_from": "the Materials Project"}], "energy_above_that_mixture_meV_per_atom": 71}, "structure": {"cell": {"a": 8.916, "b": 11.74, "c": 7.951}, "sites": [["Sr", "4e", 0.25, 0.25, 0], ["Mn", "4a", 0, 0, 0.25], ["Br", "8h", 0, 0.23, 0.25], ["Br", "8l", 0.2109, -0.0064, 0]], "relaxed_in": "r²SCAN+U+rVV10 (U = 1.7 eV on Mn)", "before_relaxation": {"source": "a calculated one from the Alexandria database", "space_group": "Cccm", "cell": {"a": 9.051, "b": 12.242, "c": 8.031}, "sites": [["Sr", "4e", 0.25, 0.25, 0], ["Mn", "4a", 0, 0, 0.25], ["Br", "8h", 0, 0.2207, 0.25], ["Br", "8l", 0.2068, 0.0006, 0]]}}, "notes_on_the_results": {"notes": ["Through its 6 Br, Sr shares edges with 4 Mn, and corners with 4 Sr (Sr–Br–Sr 171°). Through its 6 Br, Mn shares edges with 4 Sr and 2 Mn.", "The formation energy is relative to fcc Sr (ferromagnetic in r²SCAN+rVV10, unlike the real metal; the moments lower that metal by about 8 meV per Sr atom), Mn's fitted energy and solid Br₂.", "The magnetic order is undecided, since the lowest states are too close to rank with confidence.", "The gap depends on the order: in r²SCAN+U+rVV10 and on the same k-points, another state, with a net moment of 5.0 μB per formula unit, has a gap that is 0.08 eV narrower.", "Occupations of the d shells' natural orbitals, out of 1 for each spin, with U = 1.7 eV on Mn: Mn, majority 1.00 × 5 and minority 0.10, 0.09, 0.02 × 3."]}, "run_times": {"relaxation_and_ground_state": ["The learned potential PET-OMat, first guess at the structure, which DFT may not use (12 atoms): 9 s on 4 vCPUs (Intel Xeon).", "r²SCAN+U+rVV10 single point, 6 runs (12 atoms, spin-polarised): from 13 s (3×3×3 k-mesh) to 17 s (32 k-points, light settings) on 4 vCPUs (Intel Xeon), summing to 92 s.", "r²SCAN+U+rVV10 single point, 10 runs (spin-polarised): from 4 s (24 atoms, 16 k-points, light settings) to 19 s (24 atoms, 64 k-points) on 16 vCPUs, summing to 95 s.", "r²SCAN+U+rVV10 relaxation (12 atoms, 3×3×3 k-mesh, spin-polarised, 6 steps): 7 s on 16 vCPUs (AMD EPYC).", "r²SCAN+U+rVV10 single point with band energies, 2 runs (24 atoms, 64 k-points, spin-polarised): 20 s (bands at 4 k-points) and 26 s (bands at 47 k-points) on 16 vCPUs.", "Together these used 46 vCPU-minutes."]}}